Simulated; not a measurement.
{"formula": "Sc6Ir5Ga", "space_group": "Immm", "property": "electric field gradients and quadrupole couplings", "method": {"name": "r²SCAN", "program": "dft", "known_error": "These runs use's own PAW data, which differ from the ground state's."}, "notes": ["The gradients are for atoms at rest. Vzz is the tensor's principal value of largest size. A coupling is the size of eQVzz/h, for the isotope's tabulated quadrupole moment Q (Stone, IAEA, INDC(NDS)-0833, 2021). A site's number counts its element's sites in the structure's order.", "Spin–orbit coupling is left out, which can move the gradients at and beside Ir. In our tests it moved some heavy elements' by next to nothing, and Bi's in Bi₂Se₃ by over half."], "caution": "Some of these results are doubtful; see the notes after them.", "structure": {"cell": {"a": 4.584, "b": 6.412, "c": 13.777}, "sites": [["Sc", "4g", 0, 0.2452, 0], ["Sc", "8l", 0, 0.2522, 0.3313], ["Ir", "2b", 0, 0.5, 0.5], ["Ir", "4i", 0, 0, 0.1665], ["Ir", "4j", 0.5, 0, 0.3344], ["Ga", "2c", 0.5, 0.5, 0]], "relaxed_in": "r²SCAN", "starting_structure": "a calculated one from the Alexandria database"}, "values": {"sites": {"Sc1": {"Vzz_1e21_V_per_m2": 1.65, "asymmetry": 0.97, "isotope": "45Sc", "quadrupole_coupling_size_MHz": 8.78, "highest_NQR_line_MHz": 1.69}, "Sc2": {"Vzz_1e21_V_per_m2": 1.76, "asymmetry": 0.05, "isotope": "45Sc", "quadrupole_coupling_size_MHz": 9.36, "highest_NQR_line_MHz": 2.01}, "Ir1": {"Vzz_1e21_V_per_m2": 1.72, "asymmetry": 0.25, "Vzz_axis": "along a", "isotope": "191Ir", "quadrupole_coupling_size_MHz": 34.0, "highest_NQR_line_MHz": 17.2}, "Ir2": {"Vzz_1e21_V_per_m2": -0.27, "asymmetry": 0.57, "Vzz_axis": "along c", "isotope": "191Ir", "quadrupole_coupling_size_MHz": 5.3, "highest_NQR_line_MHz": 2.79}, "Ir3": {"Vzz_1e21_V_per_m2": 1.97, "asymmetry": 0.09, "Vzz_axis": "along b", "isotope": "191Ir", "quadrupole_coupling_size_MHz": 38.8, "highest_NQR_line_MHz": 19.4}, "Ga": {"Vzz_1e21_V_per_m2": -1.17, "asymmetry": 0.05, "isotope": "69Ga", "quadrupole_coupling_size_MHz": 4.85, "highest_NQR_line_MHz": 2.43}}}, "ground_state": {"method": "r²SCAN", "program": "dft", "energy_above_hull_meV_per_atom": 13, "magnetic_order": "none"}, "notes_on_the_results": {"notes": ["At Ir2, a coarser mesh of k-points changes the gradient by 12%.", "At Ir3, a coarser mesh of k-points changes the gradient by 6%.", "By Löwdin's projections in the DFT code, Ir1's d orbitals hold 8.08 electrons, and dxy + dx²−y² − (dxz + dyz)/2 − dz² is +0.01, with z along the axis of Vzz; Ir2's d orbitals hold 8.11 electrons, and dxy + dx²−y² − (dxz + dyz)/2 − dz² is 0.00, with z along the axis of Vzz; Ir3's d orbitals hold 8.08 electrons, and dxy + dx²−y² − (dxz + dyz)/2 − dz² is +0.03, with z along the axis of Vzz. These counts move charge from anions to cations, so they compare only between sites with like neighbours, and to about 0.03 electron. A positive imbalance makes Vzz more positive, but uneven p orbitals, which aren't counted, often outweigh it.", "The gradient at Ir1, Ir2 and Ir3 is less sure than the known error says.", "At Sc1, Sc2 and Ga, a coarser mesh of k-points may change the gradient by up to a quarter, or by 0.04 × 10²¹ V/m² where it is small.", "Where the asymmetry is near 1, Vzz's sign and axis say little."]}, "run_times": {"this_property": ["r²SCAN single point with electric field gradients (12 atoms, 960 k-points): 61 s on 4 vCPUs (Intel Xeon).", "r²SCAN single point with electric field gradients on a coarser k-mesh as a check (12 atoms, 480 k-points): 26 s on 4 vCPUs (Intel Xeon).", "r²SCAN single point (12 atoms, 480 k-points): 13 s on 16 vCPUs (AMD EPYC).", "Together these used 9.3 vCPU-minutes."]}}